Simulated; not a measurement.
{"formula": "LaMg6Zn6", "space_group": "Immm", "property": "Bader charges", "method": {"name": "r²SCAN, with Bader's analysis of the density", "program": "our DFT code", "known_error": "In our tests on over 100 crystals, our DFT code's and VASP's mean charges of an element differed by 0.01 e in the median, and by about 0.3 e at most, in perchlorates, where our DFT code's match a calculation with all the electrons."}, "notes": ["Sites are numbered by element in the order of the structure's list, and are given only where an element's atoms differ by 0.05 e or more.", "A Bader charge is not an oxidation state: in a salt it's usually smaller, and in an alloy it also counts how the atoms share the space.", "Our own script averages the atoms' charges, and gives any maximum of the density on a bond between two like atoms of a non-metal or metalloid to those atoms.", "Electrons between the atoms, as in an electride, count as an atom's unless the density has a maximum there."], "caution": "Some of these results are doubtful; see the notes after them.", "values": {"mean_charges_e": {"La": 1.04, "Mg": null, "Zn": -1.41}, "charges_of_unlike_sites_e": {"Zn1": -1.2, "Zn2": -1.51}, "mean_basin_volumes_Å3": {"La": 26.1, "Mg": 8.1, "Zn": 27.2}, "electrons_outside_the_atoms_per_formula_unit": null}, "structure": {"cell": {"a": 5.383, "b": 9.468, "c": 9.595}, "sites": [["La", "2a", 0, 0, 0], ["Mg", "4g", 0, 0.3498, 0], ["Mg", "4h", 0, 0.2982, 0.5], ["Mg", "4i", 0, 0, 0.3469], ["Zn", "4j", 0.5, 0, 0.2223], ["Zn", "8k", 0.25, 0.25, 0.25]], "relaxed_in": "r²SCAN", "starting_structure": "a calculated one from the Alexandria database"}, "ground_state": {"method": "r²SCAN", "program": "our DFT code", "energy_above_hull_meV_per_atom": 0, "magnetic_order": "none"}, "notes_on_the_results": {"notes": ["The density has maxima away from the nuclei, whose 0.73 electrons per formula unit belong to no atom.", "Some are so faint that a small change of the density could remove them. Mg has +1.36 e with them and about +1.24 without, so its charge is not settled.", "The basins leave out 3% of the cell, where the density is under 0.001 electrons per bohr³ or belongs to no atom."]}, "run_times": {"this_property": ["Our DFT code, r²SCAN single point with Bader charges (13 atoms, 360 k-points): 13 s on 16 vCPUs (AMD EPYC)."]}}